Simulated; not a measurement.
{"formula": "KTl2BiBr6", "space_group": "R3", "property": "relaxed structure and formation energy", "method": {"name": "r²SCAN+rVV10", "program": "dft"}, "notes": ["A learned potential took the relaxation's first steps, and DFT finished it. No distortion of lower symmetry was looked for, except any that an order of spins or orbitals brings, so the crystal may be unstable against one.", "The values with spin–orbit coupling rest on a further run, with no atom moved. All the others leave it out. In our tests on four compounds of Pb, formation energies lay 0.12 eV per atom below measured enthalpies on average without the coupling, and 0.03 below with it.", "The hull is built from a list of measured and predicted phases of these elements, in the same method. Most of those were relaxed by a learned potential and then loosely by DFT, which in a few left the potential's cell as it was.", "Without spin–orbit coupling, which lowers free atoms of Tl, Pb, Bi and Po, the cohesive energy is too high.", "A label such as Tl1 counts that element's sites, in the structure's order.", "The formation energy is relative to bcc K, hcp Tl, rhombohedral Bi and solid Br₂.", "Our list of phases has no other structure of this formula, so none was compared.", "Without spin–orbit coupling, the gap in r²SCAN+rVV10 of a compound of Pb, Bi or Po can be far wider than the real one, as it is in PbTe and Bi₂Te₃.", "With spin–orbit coupling a gap in r²SCAN+rVV10 is usually too narrow, so it needn't be nearer the real one than the gap without."], "caution": "Some of these results are doubtful; see the notes after them.", "values": {"formation_energy_eV_per_atom": -1.088, "energy_above_hull_meV_per_atom": 53, "cohesive_energy_eV_per_atom": 2.79, "band_gap_eV": 3.47, "gap_is_direct": false, "least_direct_gap_eV": 3.5, "density_g_per_cm3": 5.08, "volume_Å3_per_atom": 37.16, "magnetic_order": "none", "formation_energy_with_spin_orbit_eV_per_atom": -1.013, "band_gap_with_spin_orbit_eV": 2.59, "least_direct_gap_with_spin_orbit_eV": 2.62, "dimensions_of_bonding": 3, "is_polar": true, "nearest_neighbours_Å": {"Bi–Br": 2.86, "K–Br": 3.14, "Tl–Br": 3.29}, "neighbours": {"K": "6 Br (3 at 3.14 and 3 at 3.23 Å) [KBr₆ octahedron, angles 80 to 108°]", "Tl1": "6 Br (3 at 3.29 and 3 at 3.44 Å)", "Tl2": "6 Br (3 at 3.32 and 3 at 3.34 Å)", "Bi": "6 Br (3 at 2.86 and 3 at 2.87 Å) [BiBr₆ octahedron, angles 85 to 96°]", "Br1": "1 Bi at 2.86 Å, 1 K at 3.14 Å and 2 Tl at 3.29 and 3.34 Å", "Br2": "1 Bi at 2.87 Å, 1 K at 3.23 Å and 2 Tl at 3.32 and 3.44 Å"}, "lowest_mixture_of_other_formulas": [{"formula": "K2BiBr5", "space_group": "Pnma", "share_of_atoms": 0.4, "formation_energy_eV_per_atom": -1.449, "structure_is_by_analogy": true}, {"formula": "Tl2BiBr5", "space_group": "Pnma", "share_of_atoms": 0.4, "formation_energy_eV_per_atom": -0.925, "structure_is_by_analogy": true}, {"formula": "TlBr", "space_group": "Pm-3m", "share_of_atoms": 0.2, "formation_energy_eV_per_atom": -0.954, "structure_is_from": "the Materials Project"}], "energy_above_that_mixture_meV_per_atom": 53}, "structure": {"cell": {"a": 8.225, "c": 19.026}, "sites": [["K", "3a", 0, 0, 0], ["Tl", "3a", 0, 0, 0.2212], ["Tl", "3a", 0, 0, 0.7373], ["Bi", "3a", 0, 0, 0.5134], ["Br", "9b", 0.0184, 0.738, 0.6071], ["Br", "9b", 0.0681, 0.3426, 0.1021]], "relaxed_in": "r²SCAN+rVV10", "before_relaxation": {"source": "a calculated one from the Alexandria database", "space_group": "R3", "cell": {"a": 8.208, "c": 21.091}, "sites": [["K", "3a", 0, 0, 0], ["Tl", "3a", 0, 0, 0.2048], ["Tl", "3a", 0, 0, 0.713], ["Bi", "3a", 0, 0, 0.5086], ["Br", "9b", 0.0207, 0.7343, 0.5944], ["Br", "9b", 0.0626, 0.348, 0.1014]]}}, "notes_on_the_results": {"notes": ["The crystal's relaxation moved far from the starting structure.", "Through its 6 Br, Tl1 shares edges with 3 Bi, and corners with 6 Tl (Tl–Br–Tl 110 to 125°). Through its 6 Br, Tl2 shares a face with 1 Bi, and corners with 6 Tl (Tl–Br–Tl 110 to 125°) and 3 Bi. Through its 6 Br, Bi shares a face with 1 Tl, edges with 3 Tl, and corners with 3 Tl. That count leaves out K.", "No moments survive from a start with parallel spins.", "The band gap is indirect, from Γ to the zone-boundary point k = (0, 0, 1.5). The least direct gap lies at the zone-boundary point k = (0, 0, 1.5). Here k is in the reciprocal axes of the conventional cell."], "on_the_method": {"known_error": "On compounds with a large volume per atom in our tests, it missed measured formation enthalpies by 0.06 eV per atom and volumes by 1.7% on average. Its competing phases and elements may have used any of our builds. Put on one zero, their energies agreed within 0.13 meV per atom in nine of ten, but about one magnetic run in fifty ended in another state."}}, "run_times": {"relaxation_and_ground_state": ["The learned potential PET-MAD, first guess at the structure, which DFT may not use (10 atoms): 17 s on 4 vCPUs (AMD EPYC).", "r²SCAN+rVV10 single point, 2 runs (10 atoms): 19 s (16 k-points) and 43 s (3×3×3 k-mesh, spin-polarised) on 4 vCPUs (Intel Xeon).", "r²SCAN+rVV10 relaxation (10 atoms, 3×3×3 k-mesh, 8 steps): 37 s on 4 vCPUs (Intel Xeon).", "r²SCAN+rVV10 relaxation (10 atoms, 5×5×5 k-mesh, 2 steps): 11 s on 16 vCPUs (Intel Xeon).", "r²SCAN+rVV10 single point with band energies (10 atoms, 3×3×3 k-mesh, bands at 47 k-points): 10 s on 16 vCPUs (Intel Xeon).", "r²SCAN+rVV10 single point with band energies (10 atoms, 3×3×3 k-mesh, bands at 6 k-points): 14 s on 4 vCPUs (Intel Xeon).", "r²SCAN+rVV10+SOC single point with band energies, 2 runs (10 atoms, 16 k-points): 13 s (bands at 7 k-points) and 14 s (with a search for the band edges over many further k-points) on 16 vCPUs (Intel Xeon).", "Together these used 21 vCPU-minutes."]}}